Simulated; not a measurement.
{"formula": "CaLa2Zn8", "space_group": "Immm", "property": "optical response and colour of a metal", "method": {"name": "r²SCAN", "program": "dft", "known_error": "In our tests on 21 metals, its reflectance near 633 nm missed the measured one by 4 percentage points in the median, but by 19 to 28 in copper, TiN and AuAl₂, and in an earlier test by 38 in VN."}, "notes": ["The spectrum is that of independent particles, without local fields or spin–orbit coupling. The free electrons' damping isn't calculated, but taken as 0.1 eV. The transitions between bands are smeared by 0.1 eV, and their lifetimes, which would smooth peaks and dips, are left out.", "A reflectance is a flat surface's at normal incidence, and the colour is that of its mirror reflection in daylight. They and ε are means over polarisations. The film is free-standing and has that mean ε, and the sunlight is AM1.5G. The sphere is far smaller than the wavelength, and a value for a range is a mean over photon energy.", "r²SCAN misplaces the f levels of La, so the transitions from or to them are unreliable.", "The lowest plasmon is taken as the first energy at which ε₁ rises through zero with an ε₂ under 2, or under 5 if that zero is sharp. The strongest peak of energy loss can lie far higher. Over 8 eV ε₁ often grazes zero, so the plasmon can be many eV wide, and another zero could have counted. Its energy hasn't been tested against measurement."], "values": {"unscreened_plasma_energy_of_free_electrons_eV": 2.96, "least_unscreened_plasma_energy_over_polarisations_eV": 2.61, "polarisation_of_plasmon_and_onset": "along c", "lowest_plasmon_eV": 12.19, "interband_onset_eV": null, "reflectance_percent": {"450 nm": 57, "550 nm": 61, "633 nm": 62, "650 nm": 63}, "permittivity_at_633_nm": {"ε1": -7.7, "ε2": 18}, "interband_ε2": {"0.5 eV": 105, "0.75 eV": 66, "1 eV": 44, "1.25 eV": 27, "1.5 eV": 24, "2 eV": 17, "3 eV": 9.4, "5 eV": 6.5}, "plasmonic_quality_−ε1/ε2_at_633_nm": 0.44, "colour_CIELAB": {"L*": 83, "a*": -2, "b*": 3, "C*": 4}, "sunlight_absorbed_by_an_opaque_piece_percent": 35, "daylight_through_a_10_nm_film_percent": 26, "width_of_hyperbolic_range_eV": 0.0, "absorption_of_a_small_sphere_in_water_um2_per_um3": {"400 to 700 nm": 20, "700 to 1350 nm": 4.8}, "mean_interband_ε2_from_800_to_2500_nm": 49}, "structure": {"cell": {"a": 4.509, "b": 6.897, "c": 14.805}, "sites": [["Ca", "2a", 0, 0, 0], ["La", "4j", 0.5, 0, 0.3563], ["Zn", "4h", 0, 0.1803, 0.5], ["Zn", "4i", 0, 0, 0.2105], ["Zn", "8l", 0, 0.3185, 0.3412]], "relaxed_in": "r²SCAN", "starting_structure": "a calculated one from the Alexandria database"}, "ground_state": {"method": "r²SCAN", "program": "dft", "energy_above_hull_meV_per_atom": 40, "magnetic_order": "none"}, "notes_on_the_results": {"notes": ["The free electrons' plasma energy is 2.96 eV (2.9 along a, 2.6 along b and 3.3 along c). The plasmon is given for light polarised along c, where the crystal conducts best. With the transitions between bands, the lowest plasmon lies at 12.19 eV, where that polarisation's ε₁ rises through zero and ε₂, with the free electrons' part, is 0.52.", "Up to 8 eV, the mean ε₂ of the transitions between bands has a local peak of 7.6 at 4.6 eV. For light polarised along c, the ε₂ of the transitions between bands is already over 1 at 0.3 eV, the lowest energy that is looked at, so no onset is given. A clear window, in which it stays under 1 just above the plasmon, is looked for only where the plasmon lies under 5 eV.", "At 633 nm, depending on the polarisation, it reflects 58% along a, 62% along b and 66% along c, a contrast of 8 points.", "The absorption of a small sphere of it in water has no strong, clear peak between 0.5 and 5 eV, but rises to 83 μm² per μm³ by 5 eV. The sphere's plasmon needs ε₁ near −3.5 and a small ε₂.", "From 3.75 eV to 4.34 eV, ε₁ is negative for one polarisation and positive for another. But to count as hyperbolic it has to be larger in size than ε₂ in both, and no such range is 0.05 eV wide. Within that stretch it comes nearest at 3.92 eV, where ε is 0.71 + 8.0i along a, −2.8 + 6.6i along b and −0.89 + 6.6i along c."]}, "run_times": {"this_property": ["r²SCAN single point with independent-particle optics (11 atoms, 320 k-points, 160-point k-mesh for the optics, 161 bands, k·p interpolation between the k-points): 2.3 min on 4 vCPUs (AMD EPYC)."]}}